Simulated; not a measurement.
{"formula": "LaNi5Si2", "space_group": "Immm", "property": "orbital make-up of the electronic states", "method": {"name": "r²SCAN, with Löwdin's projections of the states", "program": "our DFT code", "known_error": "In our tests on 61 crystals, our DFT code and VASP agreed within 0.05 eV on a centre and 1 point on a share nine times in ten, but another choice of orbitals often changes a share by 10 to 60% of itself, and typically moves a centre by 0.1 eV, or by 0.3 for an early metal's d and 0.7 for a metal's p."}, "notes": ["Our DFT code projects the states on free atoms' orbitals, made orthogonal by Löwdin's method, and our own script averages over energy, so counts and shares are approximate.", "A shell's centre is the mean energy of the middle 80% of its filled states, over all its element's atoms, and its marks are the means around their 10% and 90% points. Its count includes its share of the bonds, so a formally empty shell has one too.", "Energies are from the Fermi level, and states are counted down to −12 eV, or −17 for La 5d and Si 3p. A shell may have gaps between its marks, so its centre is a mean and needn't be a level. Weight in a distant band can pull a mark far out, and the centre too.", "Densities of states are of both spins, and are converged to about 5%, except beside narrow peaks and in dips. Those at the Fermi level are averaged over about 0.1 eV, so beside a steep edge they take in its tail.", "The rest of the states lies in shells that aren't named, such as most elements' outer s, or in no orbital, as between the atoms. Most metals' empty p shells aren't projected on, so their neighbours' counts and shares take in part of that weight.", "The d shell of La is wide enough to take in part of the neighbours' states, so its weight in the filled states and at the Fermi level can be too high.", "The f shell of La is empty in the free atom, so its count is mixed in from other states, and its weight in the filled states and at the Fermi level depends much on the projection."], "values": {"filled_shells": {"La 5d": {"electrons_per_atom": 2.4, "centre_eV": -2.82, "lower_mark_eV": -7.4, "upper_mark_eV": -0.5}, "La 4f": {"electrons_per_atom": 0.2, "centre_eV": -2.06, "lower_mark_eV": -4.8, "upper_mark_eV": -0.4}, "Ni 3d": {"electrons_per_atom": 8.9, "centre_eV": -2.18, "lower_mark_eV": -3.8, "upper_mark_eV": -1.0}, "Si 3p": {"electrons_per_atom": 3.1, "centre_eV": -4.13, "lower_mark_eV": -6.4, "upper_mark_eV": -1.2}}, "states_at_the_fermi_level_per_eV_per_atom": 0.51, "mean_states_per_eV_per_atom_in_ranges_from_the_fermi_level": {"−1.5 to 0 eV": 1.12, "−0.3 to 0 eV": 0.49, "0 to 0.3 eV": 0.61, "0 to 1.5 eV": 0.55}, "shares_at_the_fermi_level_percent": {"Ni 3d": 61, "Si 3p": 15, "La 5d": 10, "La 4f": 1, "the rest": 12}, "states_at_the_fermi_level_per_eV_per_atom_of_its_element": {"La 5d": 0.42, "La 4f": 0.049, "Ni 3d": 0.5, "Si 3p": 0.32}}, "structure": {"cell": {"a": 3.667, "b": 6.532, "c": 9.27}, "sites": [["La", "2a", 0, 0, 0], ["Ni", "2d", 0.5, 0, 0.5], ["Ni", "8l", 0, 0.1862, 0.347], ["Si", "4j", 0.5, 0, 0.2615]], "relaxed_in": "r²SCAN", "starting_structure": "a calculated one from the Alexandria database"}, "ground_state": {"method": "r²SCAN", "program": "our DFT code", "energy_above_hull_meV_per_atom": 59, "magnetic_order": "none"}, "notes_on_the_results": {"notes": ["Within 1.5 eV of the Fermi level the density of states, per eV and atom and averaged over about 0.1 eV, is highest (2.59) at the lower end of that range. Within 1.5 eV of the Fermi level it is lowest (0.37) at the upper end of that range."]}, "run_times": {"this_property": ["Our DFT code, r²SCAN single point with density of states (8 atoms, 11×11×11 k-mesh, 21×21×21 k-mesh for the density of states): 51 s on 16 vCPUs (AMD EPYC)."]}}